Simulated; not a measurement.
{"material": "amorphous SiO₂/largely crystalline HfO₂ with an oxide layer of 75% Ca and 25% La", "family": "dipole layers between amorphous silica and largely crystalline hafnia", "design": {"dopant": "La", "codopant": "Ca", "share": 75}, "added_cations_1e14_per_cm2": {"Ca": 5.44, "La": 1.81}, "method": "Learned potentials made this structure. NEP89 quenched the two films, and PET-MAD relaxed them, and then, with every mass set to 25 u, melted the middle of the stack at 5000 K, held it at 3200 K for 4.5 ps, cooled it to 1400 K in 9 ps and then to 100 K, and relaxed it. r²SCAN at 500 eV (PAW, Γ point, dipole correction) then relaxed it for up to 12 steps, towards 0.12 eV/Å. Atoms tagged 0 stayed where the potentials put them, and those tagged 2 moved as one body. The undoped stacks' and crystalline oxides' values were calculated beforehand in the DFT code, with the same PAW files. A threshold shift is the vacuum step of a blank, which is the same stack with a layer of HfO₂, less this stack's.", "check_against_measurements": "This method missed its check: for six elements, differences between mean shifts were 0.32 V off, where 0.25 was allowed and predicting no change gives 0.44. That supports a large change's direction, and not its size. The other quantities are unchecked. No measured shift was compared for Ca.", "limits": "There is no silicon channel, gate metal or fixed charge, and the layer was put at the interface by hand. The potentials have no explicit long-range electrostatics. PET-MAD's energies favour large dipoles more than r²SCAN's do, so it probably exaggerates differences between layers. The slab's free faces can set its gap. The melt's height is fixed by an assumed volume for each oxide, which the added thickness mostly repeats.", "note": "This is one small glass. Its step scatters from glass to glass by 0.6 to 1.2 V, depending on the layer, so only the mean of many is a prediction. A state's shares are as the DFT code divides it among the atoms, and another division would give other shares.", "zero_of_the_shifts": "The blank only adds HfO₂ to HfO₂, which should shift nothing, yet its vacuum step lies 0.26 ± 0.05 V from that of the stack with no layer, for an unknown cause. So the zero of these shifts is unsure by about that much, and those from the blank were mostly more negative than the measured ones.", "threshold_shift_of_all_cells_V": {"mean": -0.811, "standard_error": 0.077, "cells": 128, "mean_from_the_stack_with_no_layer": -0.547}, "r2SCAN": {"vacuum_step_hafnia_less_silica_eV": -1.036, "slab_gap_eV": 4.098, "highest_filled_state_shares": {"Si": 0.0, "O": 0.91, "Hf": 0.01, "Ca": 0.02, "La": 0.05}, "lowest_empty_state_shares": {"Si": 0.0, "O": 0.41, "Hf": 0.58, "Ca": 0.01, "La": 0.0}, "threshold_shift_V": -0.896, "largest_force_left_eV_per_angstrom": 2.444, "dopants": {"Ca": {"effective_coordination_number": 4.51, "oxygen_bond_angstrom": 2.336, "share_of_its_oxygens_on_Si": 0.68, "share_of_its_oxygens_on_Hf": 0.36}, "La": {"effective_coordination_number": 4.39, "oxygen_bond_angstrom": 2.338, "share_of_its_oxygens_on_Si": 0.45, "share_of_its_oxygens_on_Hf": 0.55}}, "Si_O_Si_bridges": 42, "oxygens_on_one_Si": 12, "O_O_bonds": 0}, "structure_from_the_learned_potentials": {"cell_angstrom": [10.5, 10.5, 29.0], "elements": "Si O O O O Si Si O O O Si O Si O O Si Si O Si Si O O O O O O O Si O O Si O O O O O O O Si O Si Si O O Si O Si O O O O Si O O O O Si O O O Si O O Si O O Si O O Si Si Si O Hf Hf O O O O O O O O Hf O Hf O O O O O Hf O Hf O Hf O O O O O Hf Hf O O Hf Hf O O O O O Hf Hf O O O O Hf Hf O O O O Hf Hf O O O O Hf Hf O O Hf Hf O Hf Hf O O O Hf O O O O Ca O Ca La Ca Ca O O Ca Ca O O O La", "tags": "00000101101101110010101010110010110000110110010101101101111000011010010022122212111111222121212112212111221211122211112212211211122222211221221111111111111111111", "positions_angstrom": [[2.89, 8.423, 5.96], [7.888, 6.806, 6.308], [8.286, 2.009, 7.287], [9.665, 8.575, 5.812], [4.387, 8.602, 5.385], [6.981, 1.202, 15.472], [6.776, 9.222, 8.842], [4.227, 3.293, 10.02], [8.637, 4.198, 15.446], [8.072, 8.752, 7.978], [9.833, 0.63, 12.226], [10.17, 4.666, 10.645], [1.938, 3.24, 7.027], [7.32, 0.032, 9.606], [5.524, 5.065, 12.43], [9.162, 5.833, 10.111], [1.843, 8.073, 8.501], [3.144, 2.26, 6.548], [6.846, 5.938, 12.321], [1.388, 6.0, 6.502], [6.323, 2.035, 10.764], [4.971, 0.527, 5.795], [0.893, 8.546, 12.513], [1.742, 9.541, 5.603], [7.801, 5.639, 10.985], [8.966, 5.626, 8.496], [9.925, 7.245, 10.485], [7.341, 5.188, 15.268], [0.643, 9.047, 7.96], [0.4, 2.81, 6.723], [0.457, 1.282, 10.234], [2.182, 4.626, 6.264], [4.087, 8.244, 12.044], [6.501, 10.206, 15.39], [7.006, 9.18, 5.55], [5.868, 2.868, 6.239], [1.496, 6.551, 8.033], [10.315, 5.756, 6.204], [0.851, 7.596, 11.239], [6.071, 8.264, 9.956], [8.16, 8.385, 6.383], [6.933, 0.554, 11.09], [7.082, 2.032, 14.059], [10.125, 0.452, 6.332], [8.85, 5.644, 6.873], [10.146, 2.108, 11.404], [0.329, 9.528, 6.422], [1.917, 8.156, 10.099], [4.987, 1.571, 8.299], [8.236, 0.505, 12.029], [1.364, 6.199, 11.921], [9.874, 1.693, 7.304], [0.196, 10.365, 10.997], [5.788, 10.118, 11.732], [2.157, 7.042, 5.525], [7.802, 5.623, 13.638], [5.578, 8.479, 11.534], [2.091, 3.845, 11.314], [1.831, 8.674, 15.61], [5.635, 9.435, 7.715], [4.702, 1.822, 6.706], [6.578, 3.609, 8.601], [3.113, 8.473, 7.577], [0.801, 4.677, 11.829], [10.445, 0.635, 13.657], [1.97, 3.516, 8.612], [2.641, 3.095, 10.02], [10.328, 1.296, 8.789], [8.047, 4.34, 6.409], [5.573, 2.622, 9.428], [7.188, 3.207, 7.131], [5.518, 9.542, 6.101], [3.617, 2.259, 21.788], [0.117, 0.789, 23.181], [1.87, 7.174, 16.928], [7.113, 2.259, 21.792], [5.362, 4.746, 23.557], [5.368, 7.188, 23.608], [5.397, 9.174, 19.973], [5.369, 9.996, 23.554], [7.359, 6.391, 16.392], [9.362, 8.472, 15.479], [8.861, 8.761, 20.037], [3.529, 9.916, 19.411], [4.041, 9.052, 17.714], [0.048, 4.867, 19.452], [0.114, 4.787, 21.6], [0.111, 7.51, 21.795], [0.122, 10.038, 21.596], [9.228, 0.548, 18.952], [1.87, 9.993, 23.552], [5.422, 7.536, 17.318], [3.614, 4.788, 21.602], [3.611, 5.172, 19.24], [0.115, 2.262, 21.794], [7.164, 5.009, 19.501], [1.964, 8.718, 19.996], [3.615, 7.508, 21.798], [8.863, 4.746, 23.556], [8.892, 6.0, 19.016], [7.119, 7.506, 21.789], [2.053, 2.288, 18.277], [8.965, 7.548, 17.094], [1.646, 5.962, 18.949], [1.869, 1.935, 23.604], [3.618, 0.789, 23.179], [5.367, 2.578, 18.092], [8.861, 7.191, 23.615], [7.212, 8.567, 17.905], [3.908, 1.268, 18.649], [8.795, 3.527, 19.99], [3.621, 10.033, 21.597], [7.115, 6.04, 23.184], [8.863, 3.376, 22.083], [5.594, 6.167, 19.08], [2.126, 5.903, 15.299], [5.623, 1.966, 16.197], [10.481, 3.378, 18.037], [7.114, 0.791, 23.183], [8.865, 8.626, 22.08], [5.329, 3.709, 19.914], [1.863, 4.743, 23.556], [8.869, 9.999, 23.548], [8.383, 1.462, 16.354], [8.621, 2.29, 18.18], [1.864, 8.624, 22.08], [0.187, 8.567, 17.841], [1.576, 0.546, 19.085], [3.582, 3.718, 17.854], [5.363, 1.94, 23.61], [5.364, 3.378, 22.082], [5.368, 8.624, 22.081], [1.859, 7.185, 23.61], [7.116, 10.036, 21.599], [0.11, 6.039, 23.186], [7.26, 9.882, 19.422], [1.861, 3.585, 19.933], [1.866, 3.377, 22.08], [3.612, 6.038, 23.188], [0.002, 6.217, 16.656], [8.863, 1.939, 23.61], [7.116, 4.784, 21.601], [0.152, 9.66, 19.482], [7.122, 3.729, 17.948], [5.806, 4.719, 15.151], [3.667, 6.448, 17.623], [3.666, 0.879, 13.754], [4.24, 6.287, 14.12], [2.089, 1.532, 10.253], [0.153, 10.347, 15.802], [2.731, 10.181, 12.334], [4.302, 10.023, 15.566], [5.044, 2.88, 14.015], [6.593, 7.549, 12.377], [0.24, 4.258, 13.262], [8.605, 3.375, 13.227], [0.378, 7.32, 14.306], [4.92, 7.784, 15.495], [1.487, 1.964, 16.43], [6.775, 1.25, 18.793], [0.55, 4.085, 15.671]]}, "structure_after_r2SCAN": {"cell_angstrom": [10.5, 10.5, 29.0], "elements": "Si O O O O Si Si O O O Si O Si O O Si Si O Si Si O O O O O O O Si O O Si O O O O O O O Si O Si Si O O Si O Si O O O O Si O O O O Si O O O Si O O Si O O Si O O Si Si Si O Hf Hf O O O O O O O O Hf O Hf O O O O O Hf O Hf O Hf O O O O O Hf Hf O O Hf Hf O O O O O Hf Hf O O O O Hf Hf O O O O Hf Hf O O O O Hf Hf O O Hf Hf O Hf Hf O O O Hf O O O O Ca O Ca La Ca Ca O O Ca Ca O O O La", "tags": "00000101101101110010101010110010110000110110010101101101111000011010010022122212111111222121212112212111221211122211112212211211122222211221221111111111111111111", "positions_angstrom": [[2.89, 8.423, 5.96], [7.888, 6.806, 6.308], [8.286, 2.009, 7.287], [9.665, 8.575, 5.812], [4.387, 8.602, 5.385], [7.877, 1.563, 15.098], [6.776, 9.222, 8.842], [4.234, 3.216, 10.045], [9.055, 4.472, 15.148], [8.072, 8.752, 7.978], [9.902, 0.511, 12.176], [10.216, 4.6, 10.583], [1.938, 3.24, 7.027], [7.325, 0.053, 9.555], [5.682, 5.166, 12.434], [9.263, 5.828, 10.066], [1.843, 8.073, 8.501], [3.144, 2.26, 6.548], [6.949, 6.116, 12.32], [1.388, 6.0, 6.502], [6.455, 2.078, 10.745], [4.971, 0.527, 5.795], [0.898, 8.142, 12.57], [1.742, 9.541, 5.603], [7.961, 5.637, 11.058], [8.966, 5.626, 8.496], [10.045, 7.194, 10.439], [7.615, 5.224, 15.183], [0.643, 9.047, 7.96], [0.4, 2.81, 6.723], [0.522, 1.103, 10.208], [2.182, 4.626, 6.264], [4.152, 8.23, 12.119], [7.987, 10.47, 14.874], [7.006, 9.18, 5.55], [5.868, 2.868, 6.239], [1.496, 6.551, 8.033], [10.315, 5.756, 6.204], [1.026, 7.535, 11.13], [6.017, 8.314, 9.954], [8.16, 8.385, 6.383], [7.006, 0.554, 11.055], [7.632, 2.404, 13.733], [10.125, 0.452, 6.332], [8.85, 5.644, 6.873], [10.276, 1.98, 11.44], [0.329, 9.528, 6.422], [1.96, 8.338, 10.049], [4.987, 1.571, 8.299], [8.307, 0.342, 11.972], [1.927, 6.077, 11.148], [9.874, 1.693, 7.304], [0.203, 10.196, 10.962], [5.821, 10.202, 11.73], [2.157, 7.042, 5.525], [7.925, 5.893, 13.616], [5.578, 8.596, 11.528], [2.069, 3.476, 11.35], [1.99, 8.62, 15.339], [5.635, 9.435, 7.715], [4.702, 1.822, 6.706], [6.578, 3.609, 8.601], [3.113, 8.473, 7.577], [1.043, 4.73, 11.573], [10.55, 0.341, 13.607], [1.97, 3.516, 8.612], [2.658, 2.9, 9.96], [10.328, 1.296, 8.789], [8.047, 4.34, 6.409], [5.596, 2.602, 9.432], [7.188, 3.207, 7.131], [5.518, 9.542, 6.101], [4.131, 2.294, 21.45], [0.63, 0.824, 22.843], [2.088, 7.102, 16.702], [7.626, 2.294, 21.454], [5.876, 4.782, 23.219], [5.882, 7.223, 23.27], [5.89, 9.158, 19.677], [5.882, 10.031, 23.216], [7.58, 6.225, 16.521], [9.514, 7.935, 15.524], [9.358, 8.794, 19.675], [4.061, 9.961, 19.039], [4.771, 9.231, 17.349], [0.535, 4.942, 19.034], [0.628, 4.822, 21.262], [0.625, 7.545, 21.457], [0.636, 10.073, 21.258], [9.746, 0.368, 18.248], [2.383, 10.028, 23.213], [5.801, 7.45, 17.053], [4.128, 4.823, 21.264], [4.005, 5.207, 18.988], [0.628, 2.297, 21.456], [7.527, 5.016, 19.201], [2.503, 8.761, 19.632], [4.129, 7.543, 21.46], [9.376, 4.782, 23.218], [9.238, 6.059, 19.003], [7.633, 7.541, 21.451], [2.581, 2.319, 17.916], [9.271, 7.29, 17.307], [2.17, 6.082, 18.9], [2.383, 1.97, 23.266], [4.131, 0.824, 22.841], [5.879, 2.623, 17.763], [9.375, 7.226, 23.277], [7.589, 8.585, 17.608], [4.45, 1.356, 18.437], [9.297, 3.541, 19.668], [4.135, 10.068, 21.259], [7.629, 6.075, 22.846], [9.377, 3.412, 21.745], [5.908, 6.16, 18.866], [2.213, 5.893, 15.111], [6.391, 1.776, 15.938], [11.032, 3.248, 17.834], [7.628, 0.826, 22.845], [9.378, 8.662, 21.742], [5.88, 3.655, 19.61], [2.376, 4.778, 23.218], [9.383, 10.034, 23.21], [9.23, 1.953, 15.976], [9.138, 2.3, 18.058], [2.378, 8.659, 21.742], [0.555, 8.401, 17.629], [2.085, 0.551, 18.678], [4.136, 3.775, 17.562], [5.876, 1.975, 23.272], [5.878, 3.414, 21.744], [5.882, 8.66, 21.743], [2.372, 7.22, 23.272], [7.629, 10.071, 21.261], [0.624, 6.074, 22.848], [7.718, 9.884, 19.117], [2.4, 3.64, 19.583], [2.38, 3.412, 21.742], [4.126, 6.073, 22.849], [0.382, 5.834, 17.051], [9.377, 1.974, 23.272], [7.63, 4.819, 21.263], [0.705, 9.672, 19.148], [7.639, 3.719, 17.654], [6.144, 4.573, 15.122], [3.96, 6.553, 17.298], [4.235, 0.644, 14.067], [4.322, 6.366, 13.954], [2.129, 1.348, 10.026], [-0.509, 10.106, 15.727], [2.637, 9.828, 13.581], [5.788, 10.104, 15.277], [5.347, 2.783, 13.924], [6.673, 7.691, 12.287], [0.393, 4.789, 13.074], [8.872, 3.773, 12.631], [0.15, 6.837, 14.123], [5.482, 7.754, 15.182], [2.111, 2.186, 16.043], [7.32, 1.279, 18.544], [0.79, 3.884, 15.439]]}, "run_times": ["melt and quench of 2 cells with the learned potential PET-MAD, 64 runs (161 atoms): 1,942 to 5,912 s each on 4 vCPUs (AMD EPYC, Intel Xeon).", "r²SCAN relaxation, 128 runs (161 atoms): 113 to 760 s each on 16 vCPUs (AMD EPYC, Intel Xeon).", "HSE06 single point, 4 runs (161 atoms): 579 to 783 s each on 16 vCPUs (AMD EPYC, Intel Xeon)."]}